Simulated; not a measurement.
{"formula": "La2CdRhO6", "space_group": "P2_1/c", "property": "effective masses", "method": {"name": "r²SCAN without spin–orbit coupling or phonons, as the bare bands' conductivity masses, averaged over each edge's carriers at 300 K", "program": "The DFT code and BoltzTraP2 26.3.1"}, "notes": ["A carrier's mass is the harmonic mean over directions.", "The distance to the next band is the least at one k-point, among the states within 0.1 eV of the edge.", "A density-of-states mass is that of one band with both spins which would hold as many carriers.", "The moments are held in their order, which a real crystal may have lost at 300 K. Another order, even of nearly the same energy, can halve or double a heavy mass.", "Coordinates of k are in the reciprocal axes of the conventional cell.", "The remaining notes are on the crystal's structure and ground state.", "r²SCAN can choose the wrong magnetic order, or give one to a crystal that really has none."], "caution": "Some of these results are doubtful; see the notes after them.", "values": {"electron_mass_mₑ": 7.2, "electron_masses_by_direction_mₑ": {"along b": 4.1, "at 16° from a": 7.2, "at 16° from the normal to the ab plane": 29}, "electron_density_of_states_mass_mₑ": 7.7, "effective_density_of_conduction_states_at_300_K_per_cm3": 5.3e+20, "conduction_bottom_at": "zone-boundary point k = (0.5, 0, 0)", "distance_to_the_next_conduction_band_of_its_spin_eV": 0.0, "distance_to_the_conduction_bottom_of_the_other_spin_eV": 1.67, "hole_mass_mₑ": 3.2, "hole_masses_by_direction_mₑ": {"at 16° from the normal to the ab plane": 2.4, "along b": 3.1, "at 16° from a": 4.6}, "hole_density_of_states_mass_mₑ": 1.9, "effective_density_of_valence_states_at_300_K_per_cm3": 6.4e+19, "valence_top_at": "Γ", "distance_to_the_next_valence_band_of_its_spin_eV": 0.09, "distance_to_the_valence_top_of_the_other_spin_eV": 0.24}, "structure": {"cell": {"a": 5.624, "b": 5.914, "c": 9.884, "beta": 124.53}, "sites": [["La", "4e", 0.2628, 0.0615, 0.7484], ["Cd", "2a", 0, 0, 0], ["Rh", "2d", 0.5, 0, 0.5], ["O", "4e", 0.154, 0.0432, 0.2626], ["O", "4e", 0.2601, 0.6794, 0.0506], ["O", "4e", 0.3879, 0.2173, 0.0614]], "relaxed_in": "r²SCAN", "starting_structure": "a calculated one from the Alexandria database"}, "ground_state": {"method": "r²SCAN", "program": "dft", "energy_above_hull_meV_per_atom": 9, "magnetic_order": "ferromagnetic"}, "notes_on_the_results": {"notes": ["The gap of these bands, 0.13 eV, is well under HSE06's, 1.47, but HSE06 can overstate the gaps of such compounds, so either may be the nearer.", "The real crystal may be a metal, without these band edges.", "The remaining notes are on the crystal's structure and ground state.", "Without a U, the gap in r²SCAN of a compound with moments on an open d shell can be several times too narrow.", "The ground state leaves out spin–orbit coupling, which is strong on Rh, and can change or remove the moments, and with them the order and any gap."], "on_the_method": {"known_error": "We have no test on magnets or on bands as narrow as its electrons' and holes', whose masses depend strongly on the functional, and whose real carriers often hop as small polarons."}}, "run_times": {"this_property": ["r²SCAN single point with band energies, 6 runs (20 atoms, 160 k-points, spin-polarised): from 27 s (bands at 1 k-point) to 99 s (bands at 320 k-points) on 16 vCPUs (Intel Xeon), summing to 6.6 min.", "BoltzTraP2, band interpolation and Boltzmann transport (20 atoms, 9 bands, 531 irreducible k-points): 6 s on 4 vCPUs (AMD EPYC).", "Together these used 1.8 vCPU-hours."]}}